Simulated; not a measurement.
{"formula": "HoIr", "space_group": "Pm-3m", "property": "relaxed structure and ground state", "method": {"name": "revPBE", "program": "our DFT code", "in_general": "The crystal is relaxed with density functional theory in our DFT code, a plane-wave PAW code, using revPBE, a GGA functional, with spin. DFT starts from a learned potential's guess (PET-MAD or PET-OMat) where that lies near the starting structure, and from the starting structure too where the guess goes far. A few collinear magnetic orders are tried wherever a moment survives, and the relaxation keeps the starting symmetry unless such an order lowers it. All this is at 0 K, for perfectly ordered crystals, without zero-point energy, spin–orbit coupling, a Hubbard U or long-range dispersion forces.", "caveats": ["Holding 4f in the core can leave false steps in formation energy against La and Lu, which keep it in the valence. We haven't measured them in revPBE. A frozen 4f shell overstates the lanthanides' contraction. In our r²SCAN tests against measured cells, insulators' volumes were typically 2% too large with Pr or Nd and 1 to 2% too small with Dy to Tm, against 0.5% too large with Y, La or Lu.", "Our PAW files hold the 4f electrons of Ho in the core, as those of a trivalent ion, so its 4f moments and levels are left out unless a method treats that shell by name."]}, "notes": ["Ho is calculated as trivalent, with its 4f electrons held in the core, so their moment and levels are left out. Its PAW file is pslibrary's, regenerated by Quantum ESPRESSO 7.5's atomic code with an added f projector that was set by agreement with VASP.", "Holding 4f in the core can leave false steps in formation energy against La and Lu, which keep it in the valence. We haven't measured them in revPBE. A frozen 4f shell overstates the lanthanides' contraction. In our r²SCAN tests against measured cells, insulators' volumes were typically 2% too large with Pr or Nd and 1 to 2% too small with Dy to Tm, against 0.5% too large with Y, La or Lu."], "values": {"volume_Å3_per_atom": 20.16, "density_g_per_cm3": 14.71, "formation_energy_eV_per_atom": -0.824, "band_gap_eV": 0.0, "magnetic_order_without_4f_moments": "none"}, "structure": {"cell": {"a": 3.429}, "sites": [["Ho", "1a", 0, 0, 0], ["Ir", "1b", 0.5, 0.5, 0.5]], "relaxed_in": "revPBE", "starting_structure": "a measured one from the Crystallography Open Database", "before_relaxation": {"space_group": "Pm-3m", "cell": {"a": 3.383}, "sites": [["Ho", "1a", 0, 0, 0], ["Ir", "1b", 0.5, 0.5, 0.5]]}}, "measured": ["Measured at an unlisted temperature: a = 3.383 Å (Acta Crystallographica 18, 837, 1965; COD 2310186). The relaxed volume is 4.1% larger."], "notes_on_the_results": {"notes": ["Relaxed HoIr: space group Pm-3m, 2 atoms in the primitive cell, 20.16 Å³ per atom, 14.71 g/cm³", "Neighbours: Ho has 8 Ir at 2.97 Å and 6 Ho at 3.43 Å. Ir has 8 Ho at 2.97 Å and 6 Ir at 3.43 Å.", "Formation energy: −0.824 eV per atom, from hcp Ho (space group P6_3/mmc) and fcc Ir (space group Fm-3m).", "Magnetism: no moments. No lower state came from starting with parallel spins. The first, coarse run had moments, which died in the relaxation. Ho's 4f moment is left out, since its 4f electrons are held in the core.", "Band gap (revPBE): none, so it is a metal. The density of states at the Fermi level, averaged over about 0.1 eV, is 0.45 per eV per atom."]}, "run_times": {"this_calculation": ["Our DFT code, revPBE single point, 4 runs (2 atoms): from 1 s (1,372 k-points, light settings) to 2 s (1,372 k-points, spin-polarised, light settings) on 4 vCPUs (AMD EPYC), summing to 6 s.", "Our DFT code, revPBE relaxation, 3 runs (2 atoms): from 6 s (5,324 k-points, 4 steps) to 16 s (2,916 k-points, spin-polarised, 7 steps) on 4 vCPUs (AMD EPYC), summing to 38 s.", "Our DFT code, revPBE single point with band energies (2 atoms, 1,024 k-points, bands at 190 k-points): 2 s on 4 vCPUs (AMD EPYC).", "Together these used 3.1 vCPU-minutes."]}}